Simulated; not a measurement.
{"film": "amorphous SrTiO₃", "gas": "HCl", "bond": "Sr–O", "reaction": "Sr–O + HCl → Sr–Cl + H–O", "method": "Plane-wave PAW DFT in VASP 6.6.1, at Γ, in fixed periodic cells with one molecule and no spin. The learned potential PET-MAD, with D3(BJ), proposed paths from each bond's roomiest sides, chose the bonds that DFT repeats, and chose the optimiser's steps. r²SCAN+rVV10 converged every minimum and saddle on its own forces at 400 eV, and relaxed down both sides of each saddle. Vibrations, and the energies that an outcome or a doubt quotes, are also at those settings. The other energies are single points at those structures, at 600 eV and with harder PAW datasets for most non-metals, in r²SCAN+rVV10, r²SCAN, rev-vdW-DF2 and PBE0-D3(BJ), of which the last three may prefer other structures. The top and the products were also tried as a triplet and with opposed spins, in r²SCAN+rVV10.", "cells": "The film is modelled by 6 periodic cells, with no surface, which were chosen from 8 for a low energy and a wide gap. First the learned potential PET-MAD-S 1.6 quenched them from the melt at a median of about 60 K/ps, with springs to keep hot anions from pairing. r²SCAN, in an earlier build of our DFT code, then aged each by keeping whichever of over 100 local disturbances lowered it, and r²SCAN+rVV10 relaxed it to zero stress. This record uses 3 of them, with their atoms relaxed again in VASP.", "atoms_in_a_cell": {"O": 63, "Sr": 21, "Ti": 21}, "check_against_measurements": "These reactions missed our check against the literature, which is thin, and covers only H₂O and H₂ at Si–O, Ge–O, Si–Si and Si–N. With zero-point energies, r²SCAN+rVV10's lowest energies of reaction were 0.5 to 1.6 eV under four measured enthalpies, in silica, a sodium silicate and amorphous silicon, with one sign right. That mean error of 1.1 eV, or 530% of their size, misses both our first mark of 35% and the looser 0.3 eV that replaced it. Looking afterwards, we found each measured value between our lowest and typical ones, so these quickly made cells' most strained bonds are probably weaker than those that such measurements see. Only two of three measured orders were right, as H₂ came out harder to free from silicon than from its nitride. Two barriers met their mark of 25% on average, which says little: H₂'s release from silicon was 36% too high, and SiO₂'s typical barrier for H₂O matched a value that a model only extrapolates from the growth of cracks.", "known_errors": "In 14 such reactions of small molecules, all four functionals put the top too low against CCSD(T), by 0.16 to 0.23 eV on average (12 to 18%). So their agreement doesn't bound the error, and a rate may be 10³ to 10⁴ times too high at 25 °C, though tunnelling would raise the true one. Their energies of reaction were 0.03 to 0.05 eV off (4 to 8%). At 26 bonds in films, none of them a sulphide or selenide, our second DFT code agreed in r²SCAN+rVV10 to about 0.01 eV (1 to 2%). So did a 2×2×2 mesh, but for In₂O₃ and silicon's Si–Si, where it was 0.05 to 0.08 eV higher (3 to 13%). The search can miss the molecule's lowest pose near a bond, which leaves a barrier too low. The rest is by the learned potential. In a cell twice as wide, tops moved by 0.05 eV on average (3%) and products by 0.08 eV (13%), mostly down. The choice of random bonds leaves a typical value unsure by about 0.2 eV (11% of a top, and 27% of an energy of reaction), and a lowest value depends on these cells' few most strained bonds. The search is less sure in a film with a metal. In three of six such cases, twice the effort found a top or products 0.3 to 0.4 eV lower (about half the lowest values' mean size). It moved medians by up to 0.4 eV (45% of their mean size) for H₂O, and by up to 1.9 eV (160%) for HBr in Al₂O₃, so a large molecule's typical values in a dense film mean little.", "definitions": "The molecule H–Y splits across one of the film's bonds M–X, to give M–Y and X–H. Here M is Sr, X is O, and Y is the molecule's Cl. At a metal, Y usually ends among several cations, of which M is only one and needn't be the nearest, so a film's different bonds can give much the same products. Energies over the free gas include the strain of making room in a cell of fixed volume, which a surface would spare, and which can outweigh the bonds' own energies in a dense film or for a large molecule. The molecule reacts alone, inside the film. A second molecule, a surface, a charge or a radical can lower the barrier greatly. Other reactions, as where H goes to an atom that isn't bonded to M, weren't searched, and may be easier or end lower. These products too may lie lower once they have moved further apart. The top is the path's highest saddle, and the barrier counts from the lowest minimum found before it, which is usually the intact molecule near the bond or bound to M. Its way through the film to that minimum isn't included, and may be the slower step. The potential also proposed other forms of the molecule and of the products near the path's two ends, and the ways between those and the path weren't followed. The energy of reaction is that of the products' lowest form found. Where the film relaxed lower once the gas was taken away, energies count from that. Rates are for one bond, by harmonic transition-state theory, with no tunnelling or back reaction. Only the molecule, M, X and X's own H vibrate, none more softly than 60 cm⁻¹. A prefactor goes with the barrier as given, and so holds the zero-point term. The rate at 1 bar is the rate once there times the chance that a molecule is there, in equilibrium with an ideal gas, and free energies have each gas at 1 bar. The film needn't last at these temperatures.", "search": "The cells have 410 such bonds. The potential searched 24 at random, and 24 more whose tops or products were their cell's lowest in a quicker look at the rest. At the random ones it found the molecule falling apart once it was put there at 20, the molecule splitting at another bond first at 3 and products that didn't last at 1. Those counts aren't DFT's.", "summary_eV": {"the lowest top over the free gas": {"note": "Of the 6 bonds studied, the molecule falls apart from a start with the bond already open at 1, falls apart with no barrier once it's put there at 4 and splits at another bond first at 1. The lowest start from which it falls apart lies about 0.4 eV under the free gas, in r²SCAN+rVV10."}, "the barrier at the bond with the lowest top": {"note": "Of the 6 bonds studied, the molecule falls apart from a start with the bond already open at 1, falls apart with no barrier once it's put there at 4 and splits at another bond first at 1."}, "the lowest energy of reaction": {"r²SCAN+rVV10": -2.09, "r²SCAN": -1.73, "rev-vdW-DF2": -1.77, "PBE0-D3(BJ)": -2.13, "note": "M and X stay bonded."}, "a typical top over the free gas": {"note": "Of the 3 typical bonds studied, the molecule falls apart from a start with the bond already open at 1 and falls apart with no barrier once it's put there at 2."}, "a typical barrier": {"note": "None is given at a metal, where it would mostly measure dragging a bound molecule from another cation to a crowded bond."}, "a typical energy of reaction": {"r²SCAN+rVV10": -0.41, "r²SCAN": -0.06, "rev-vdW-DF2": -0.16, "PBE0-D3(BJ)": -0.47, "note": "It's over 3 bonds. M and X stay bonded at 2 of them. A doubt at one of them: With the gas taken from the path's start, the film relaxes to a form 0.81 eV over its first, so energies over the bare film may be too high by as much."}}, "methods_agree_on": {"the sign of the lowest energy of reaction": true, "the sign of a typical energy of reaction": true, "the order of their energies of reaction": true}, "bonds": [{"cell": 1, "atoms_M_and_X": [69, 28], "chosen_for": "being typical", "outcome": "With the bond already open, the molecule falls apart. It was let go from a structure that the potential had relaxed with the molecule held together, which is no minimum, and which r²SCAN+rVV10 at 400 eV puts about 1.3 eV over the free gas. ", "over_the_free_gas_and_the_bare_film_eV": {"products": {"r²SCAN+rVV10": -0.38, "r²SCAN": -0.05, "rev-vdW-DF2": -0.12, "PBE0-D3(BJ)": -0.5}}, "r²SCAN+rVV10": {"zero-point_energies_to_add_eV": {"products": 0.15}, "bare_film": {"M's_neighbours_Å": "O 2.36, O 2.43, O 2.55, O 2.59, O 2.64, O 2.97, O 3.16", "X's_neighbours_Å": "Ti 1.81, Sr 2.52, Sr 2.59, Sr 2.70", "angles_at_X_from_M_degrees": [89, 97, 110], "distances_Å": {"M–X": 2.59}, "Bader_charges": {"M": 1.63, "X": -1.3}, "gap_at_Γ_eV": {"r²SCAN+rVV10": 3.48, "PBE0-D3(BJ)": 5.5}}, "products": {"distances_Å": {"M–X": 3.28, "M–Y": 2.97, "Y–H": 2.22, "X–H": 0.98}, "Bader_charges": {"M": 1.61, "X": -1.32, "Y": -0.76, "H": 0.59}, "Y's_neighbours_Å": "Ti 2.56, Ti 2.67, Sr 2.97, Sr 3.19", "other_bonds_changed": {"made": {"O–Sr(M)": 1, "O–Sr": 2, "O–Ti": 1, "Sr–Cl(Y)": 1, "Ti–Cl(Y)": 2}, "parted": {"O–Sr(M)": 1, "O–Sr": 2, "O–Ti": 1}}, "gap_at_Γ_eV": {"r²SCAN+rVV10": 2.82, "PBE0-D3(BJ)": 4.8}}, "atoms_about_M_in_the_products_Å": "Sr(M) 0.00 0.00 0.00; O 1.40 0.17 -1.88; O -0.33 -0.33 2.38; O 1.27 -2.04 0.88; O 2.24 1.25 0.54; O -2.17 -1.02 -1.18; H(H) -2.12 1.70 -0.82; Cl(Y) -2.64 0.76 1.13; O(X) -1.83 2.19 -1.61; O -0.74 3.24 0.62; Ti -1.98 -1.16 2.86; Sr 0.22 1.48 -3.64; Sr -3.18 0.50 -3.04; Ti -1.89 4.05 -0.90; O -1.95 2.12 -4.50; O -3.52 3.11 2.61; Ti -4.85 1.95 1.65; O -2.51 4.74 -2.55; Ti -2.84 3.60 -4.04", "rates": {"25 °C": {"free_energy_of_reaction_eV": 0.2}, "400 °C": {"free_energy_of_reaction_eV": 0.77}, "900 °C": {"free_energy_of_reaction_eV": 1.51}}}, "doubts": ["Some of these results are doubtful; see the notes after them."], "notes_on_the_results": {"doubts": ["With the gas taken from the path's start, the film relaxes to a form 0.81 eV over its first, so energies over the bare film may be too high by as much."]}}, {"cell": 2, "atoms_M_and_X": [70, 11], "chosen_for": "being typical", "outcome": "Once put beside the bond, the molecule falls apart with no barrier. It was let go from a structure that the potential had relaxed with the molecule held together, which is no minimum, and which r²SCAN+rVV10 at 400 eV puts about 1.4 eV over the free gas. M and X stay bonded in the products.", "over_the_free_gas_and_the_bare_film_eV": {"products": {"r²SCAN+rVV10": -0.47, "r²SCAN": -0.11, "rev-vdW-DF2": -0.25, "PBE0-D3(BJ)": -0.51}}, "r²SCAN+rVV10": {"zero-point_energies_to_add_eV": {"products": 0.16}, "bare_film": {"M's_neighbours_Å": "O 2.48, O 2.49, O 2.49, O 2.50, O 2.54, O 2.62, O 2.77, O 2.83", "X's_neighbours_Å": "Ti 1.83, Sr 2.33, Sr 2.45, Sr 2.50", "angles_at_X_from_M_degrees": [94, 106, 114], "distances_Å": {"M–X": 2.5}, "Bader_charges": {"M": 1.59, "X": -1.28}, "gap_at_Γ_eV": {"r²SCAN+rVV10": 3.64, "PBE0-D3(BJ)": 5.65}}, "products": {"distances_Å": {"M–X": 2.85, "M–Y": 3.0, "Y–H": 2.14, "X–H": 0.98}, "Bader_charges": {"M": 1.59, "X": -1.32, "Y": -0.78, "H": 0.6}, "Y's_neighbours_Å": "Sr 2.70, Sr 2.72, Sr 2.94, Sr 3.00", "other_bonds_changed": {"made": {"O–Sr": 7, "Sr–Cl(Y)": 3}, "parted": {"O–Sr": 4, "O–Ti": 1}}, "gap_at_Γ_eV": {"r²SCAN+rVV10": 3.45, "PBE0-D3(BJ)": 5.48}}, "atoms_about_M_in_the_products_Å": "Sr(M) 0.00 0.00 0.00; O -1.22 2.11 -0.44; O 2.02 1.41 -0.47; O 0.49 -0.87 -2.35; O -2.21 -0.55 -1.20; H(H) 1.05 -2.35 -0.04; O -2.00 -0.81 1.56; O 0.10 1.85 1.97; O -0.83 -2.59 -0.69; O(X) 1.84 -2.10 -0.56; Cl(Y) 0.68 -2.08 2.05; Sr -0.44 -0.20 3.63; Sr 3.26 -0.36 -1.72; Ti 1.27 -2.86 -2.29; Sr 3.23 -2.73 1.33; O 2.85 -2.44 -2.99; O 1.44 -4.67 -1.69; O 1.65 -4.91 1.31; Sr -0.62 -4.39 3.34", "rates": {"25 °C": {"free_energy_of_reaction_eV": 0.14}, "400 °C": {"free_energy_of_reaction_eV": 0.73}, "900 °C": {"free_energy_of_reaction_eV": 1.5}}}}, {"cell": 3, "atoms_M_and_X": [71, 47], "chosen_for": "low products", "outcome": "By DFT, the molecule splits at another bond first, so only these products are given, as DFT relaxed them from the potential's. M and X stay bonded in the products.", "over_the_free_gas_and_the_bare_film_eV": {"products": {"r²SCAN+rVV10": -2.09, "r²SCAN": -1.73, "rev-vdW-DF2": -1.77, "PBE0-D3(BJ)": -2.13}}, "r²SCAN+rVV10": {"zero-point_energies_to_add_eV": {"products": 0.15}, "bare_film": {"M's_neighbours_Å": "O 2.42, O 2.44, O 2.51, O 2.56, O 2.58, O 2.66, O 3.13", "X's_neighbours_Å": "Ti 1.73, Sr 2.44, Sr 2.54, Sr 2.97", "angles_at_X_from_M_degrees": [100, 105, 111], "distances_Å": {"M–X": 2.44}, "Bader_charges": {"M": 1.6, "X": -1.17}, "gap_at_Γ_eV": {"r²SCAN+rVV10": 3.28, "PBE0-D3(BJ)": 5.25}}, "products": {"distances_Å": {"M–X": 2.51, "M–Y": 2.97, "Y–H": 5.96, "X–H": 0.97}, "Bader_charges": {"M": 1.62, "X": -1.34, "Y": -0.81, "H": 0.61}, "Y's_neighbours_Å": "Sr 2.97, Sr 2.98, Sr 3.11, Sr 3.13, Sr 3.14", "other_bonds_changed": {"made": {"O–Ti": 1, "Sr–Cl(Y)": 4}, "parted": {"O–Ti": 1}}, "gap_at_Γ_eV": {"r²SCAN+rVV10": 3.15, "PBE0-D3(BJ)": 5.12}}, "atoms_about_M_in_the_products_Å": "Sr(M) 0.00 0.00 0.00; O 0.92 2.21 0.57; O(X) -0.39 -1.35 -2.08; O 1.88 -1.60 -0.52; O 0.32 1.28 -2.24; O 0.33 -2.03 1.70; O -2.42 -1.45 0.46; O -2.49 1.43 0.23; Cl(Y) -0.80 0.76 2.76; H(H) -0.48 -2.27 -2.36; Ti -0.51 0.19 -3.37; O -2.27 0.39 -2.67; O -0.72 -3.56 0.07; Sr -2.97 -1.82 -2.09; Sr 2.26 -2.29 -2.91; Sr 0.58 3.40 2.71; O 1.20 -0.39 -4.22; O 1.16 -4.01 -1.59; O -1.53 -3.76 -2.89; O -1.18 -1.46 -4.74; Ti -0.48 -4.94 -1.50; O 0.65 -3.31 -4.66; Ti -1.24 -3.45 -4.67", "rates": {"25 °C": {"free_energy_of_reaction_eV": -1.51}, "400 °C": {"free_energy_of_reaction_eV": -0.93}, "900 °C": {"free_energy_of_reaction_eV": -0.2}}}}, {"cell": 3, "atoms_M_and_X": [71, 60], "chosen_for": "a low top", "outcome": "Once put beside the bond, the molecule falls apart with no barrier. It was let go from a structure that the potential had relaxed with the molecule held together, which is no minimum, and which r²SCAN+rVV10 at 400 eV puts about 0.4 eV under the free gas. The products' lowest form is 0.30 eV under the path's own end. M and X are still bonded at the path's end, so any barrier to their parting isn't included.", "over_the_free_gas_and_the_bare_film_eV": {"products": {"r²SCAN+rVV10": -1.99, "r²SCAN": -1.63, "rev-vdW-DF2": -1.7, "PBE0-D3(BJ)": -2.04}}, "r²SCAN+rVV10": {"zero-point_energies_to_add_eV": {"products": 0.14}, "bare_film": {"M's_neighbours_Å": "O 2.42, O 2.44, O 2.51, O 2.56, O 2.58, O 2.66, O 3.13", "X's_neighbours_Å": "Ti 1.78, Sr 2.49, Sr 2.64, Sr 2.66", "angles_at_X_from_M_degrees": [81, 107, 136], "distances_Å": {"M–X": 2.66}, "Bader_charges": {"M": 1.6, "X": -1.29}, "gap_at_Γ_eV": {"r²SCAN+rVV10": 3.28, "PBE0-D3(BJ)": 5.25}}, "products": {"distances_Å": {"M–X": 3.3, "M–Y": 2.95, "Y–H": 4.27, "X–H": 1.01}, "Bader_charges": {"M": 1.6, "X": -1.32, "Y": -0.81, "H": 0.63}, "Y's_neighbours_Å": "Sr 2.95, Sr 3.03, Sr 3.09, Sr 3.25, Sr 3.26", "other_bonds_changed": {"made": {"Sr–Cl(Y)": 4}}, "gap_at_Γ_eV": {"r²SCAN+rVV10": 3.3, "PBE0-D3(BJ)": 5.27}}, "atoms_about_M_in_the_products_Å": "Sr(M) 0.00 0.00 0.00; O 1.69 -1.67 -0.53; O 0.71 2.28 0.56; O -0.63 -1.32 -1.97; O 0.09 1.28 -2.25; O 0.11 -2.03 1.70; Cl(Y) -1.15 0.80 2.60; O(X) -2.87 1.62 -0.06; Sr -1.03 3.12 -1.02; Ti -3.81 0.07 0.43; H(H) -3.22 2.00 -0.94; O -2.51 0.32 -2.98; O -3.44 2.79 -2.36; Sr -3.54 2.65 2.40; O -5.00 -0.27 -0.80; Ti -3.26 1.74 -3.84; Sr -5.93 2.26 -1.94", "rates": {"25 °C": {"free_energy_of_reaction_eV": -1.41}, "400 °C": {"free_energy_of_reaction_eV": -0.82}, "900 °C": {"free_energy_of_reaction_eV": -0.06}}}}, {"cell": 3, "atoms_M_and_X": [77, 13], "chosen_for": "being typical", "outcome": "Once put beside the bond, the molecule falls apart with no barrier. It was let go from a structure that the potential had relaxed with the molecule held together, which is no minimum, and which r²SCAN+rVV10 at 400 eV puts about 1.3 eV over the free gas. M and X stay bonded in the products.", "over_the_free_gas_and_the_bare_film_eV": {"products": {"r²SCAN+rVV10": -0.37, "r²SCAN": -0.01, "rev-vdW-DF2": -0.1, "PBE0-D3(BJ)": -0.41}}, "r²SCAN+rVV10": {"zero-point_energies_to_add_eV": {"products": 0.15}, "bare_film": {"M's_neighbours_Å": "O 2.46, O 2.48, O 2.48, O 2.53, O 2.53, O 2.67", "X's_neighbours_Å": "Ti 1.79, Sr 2.34, Sr 2.48, Sr 2.64", "angles_at_X_from_M_degrees": [99, 110, 149], "distances_Å": {"M–X": 2.48}, "Bader_charges": {"M": 1.61, "X": -1.3}, "gap_at_Γ_eV": {"r²SCAN+rVV10": 3.28, "PBE0-D3(BJ)": 5.25}}, "products": {"distances_Å": {"M–X": 2.6, "M–Y": 3.0, "Y–H": 2.35, "X–H": 0.98}, "Bader_charges": {"M": 1.6, "X": -1.37, "Y": -0.76, "H": 0.62}, "Y's_neighbours_Å": "Ti 2.48, Sr 2.78, Sr 3.00, Sr 3.50", "other_bonds_changed": {"made": {"O–Sr": 4, "O–Ti": 1, "O–Sr(M)": 1, "Sr–Cl(Y)": 1, "Ti–Cl(Y)": 1}, "parted": {"O–Sr": 3, "O–Sr(M)": 1}}, "gap_at_Γ_eV": {"r²SCAN+rVV10": 3.08, "PBE0-D3(BJ)": 5.07}}, "atoms_about_M_in_the_products_Å": "Sr(M) 0.00 0.00 0.00; O -1.61 -0.84 -1.61; O 1.17 0.07 -2.14; O -2.05 1.34 0.60; O -0.04 0.73 2.47; O -0.03 -2.01 1.65; O(X) 0.49 2.44 -0.74; H(H) 1.12 2.45 0.01; Cl(Y) 2.85 0.88 0.29; Ti 1.36 2.11 -2.55; Ti 3.10 -0.25 -1.90; Sr -1.78 3.23 -0.78; Sr 2.43 1.59 2.95; O 1.74 3.74 1.62; O 2.21 3.67 -2.55; Sr 1.35 4.92 -0.72; O 5.04 0.10 -1.50", "rates": {"25 °C": {"free_energy_of_reaction_eV": 0.22}, "400 °C": {"free_energy_of_reaction_eV": 0.8}, "900 °C": {"free_energy_of_reaction_eV": 1.54}}}}, {"cell": 3, "atoms_M_and_X": [82, 2], "chosen_for": "a low top", "outcome": "Once put beside the bond, the molecule falls apart with no barrier. It was let go from a structure that the potential had relaxed with the molecule held together, which is no minimum, and which r²SCAN+rVV10 at 400 eV puts about 0.4 eV under the free gas. The products' lowest form is 0.08 eV under the path's own end. M and X stay bonded in the products.", "over_the_free_gas_and_the_bare_film_eV": {"products": {"r²SCAN+rVV10": -1.92, "r²SCAN": -1.56, "rev-vdW-DF2": -1.62, "PBE0-D3(BJ)": -1.97}}, "r²SCAN+rVV10": {"zero-point_energies_to_add_eV": {"products": 0.14}, "bare_film": {"M's_neighbours_Å": "O 2.48, O 2.48, O 2.56, O 2.56, O 2.67, O 2.71, O 2.87", "X's_neighbours_Å": "Ti 1.80, Sr 2.48, Sr 2.48, Sr 2.77", "angles_at_X_from_M_degrees": [96, 98, 156], "distances_Å": {"M–X": 2.48}, "Bader_charges": {"M": 1.65, "X": -1.27}, "gap_at_Γ_eV": {"r²SCAN+rVV10": 3.28, "PBE0-D3(BJ)": 5.25}}, "products": {"distances_Å": {"M–X": 2.63, "M–Y": 3.31, "Y–H": 3.23, "X–H": 1.01}, "Bader_charges": {"M": 1.65, "X": -1.38, "Y": -0.81, "H": 0.62}, "Y's_neighbours_Å": "Sr 2.96, Sr 3.04, Sr 3.09, Sr 3.11, Sr 3.31", "other_bonds_changed": {"made": {"Sr–Cl(Y)": 4}}, "gap_at_Γ_eV": {"r²SCAN+rVV10": 3.39, "PBE0-D3(BJ)": 5.33}}, "atoms_about_M_in_the_products_Å": "Sr(M) 0.00 0.00 0.00; O 1.37 -1.04 1.81; O -0.91 2.20 -0.78; H(H) 1.06 -1.72 -1.62; O 2.56 0.40 -0.09; O(X) 0.18 -1.59 -2.08; O 0.89 2.23 1.26; O -2.58 -0.85 -0.03; O -0.52 -2.54 0.83; Cl(Y) 1.34 1.30 -2.73; O 2.30 -2.32 -0.75; Sr -2.40 -1.49 -2.46; Sr 0.06 -4.09 -1.11; Ti 0.67 -2.08 -4.00; O 2.48 -1.49 -3.88; O -0.49 -1.05 -4.96; Ti 3.24 -3.60 -1.66; O -0.34 -3.62 -3.66; Sr 2.32 0.61 -5.44", "rates": {"25 °C": {"free_energy_of_reaction_eV": -1.34}, "400 °C": {"free_energy_of_reaction_eV": -0.75}, "900 °C": {"free_energy_of_reaction_eV": 0.01}}}}], "run_times": ["r²SCAN+rVV10 relaxation of the film alone, in VASP, 3 runs (105 atoms): 381 to 503 s each on 16 vCPUs (AMD EPYC, Intel Xeon).", "a search for the reaction's paths with the learned potential PET-MAD and D3(BJ), 3 runs (107 atoms): 3,335 to 4,021 s each on 8 vCPUs (AMD EPYC, Intel Xeon).", "r²SCAN+rVV10 search for the saddle and its two sides, in VASP, with the learned potential PET-MAD choosing the steps, 6 runs (107 atoms): 917 to 2,111 s each on 16 vCPUs (AMD EPYC, Intel Xeon).", "r²SCAN+rVV10 relaxation of the products, in VASP, with the learned potential PET-MAD choosing the steps, 6 runs (107 atoms): 439 to 1,578 s each on 16 vCPUs (AMD EPYC, Intel Xeon).", "single points in r²SCAN+rVV10, then rev-vdW-DF2, then r²SCAN, then PBE0-D3(BJ), in VASP, 10 runs (2 to 107 atoms): 176 to 10,127 s each on 16 vCPUs (AMD EPYC, Intel Xeon).", "r²SCAN+rVV10 vibrations of the reacting atoms, by finite differences, in VASP, 12 runs (105 to 107 atoms): 1,228 to 4,854 s each on 16 vCPUs (AMD EPYC, Intel Xeon).", "r²SCAN+rVV10 single points with no spin, opposed spins and as a triplet, in VASP, 6 runs (107 atoms): 2,067 to 2,717 s each on 16 vCPUs (AMD EPYC, Intel Xeon).", "r²SCAN+rVV10 relaxation of the film once the gas is taken out, in VASP, with the learned potential PET-MAD choosing the steps, 6 runs (105 atoms): 560 to 3,552 s each on 16 vCPUs (AMD EPYC, Intel Xeon).", "r²SCAN+rVV10 relaxation and vibrations of the free gas, in VASP (2 atoms): 303 s on 16 vCPUs (Intel Xeon)."]}